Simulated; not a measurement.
{"formula": "Ca4AgZn3", "space_group": "Pmm2", "property": "Bader charges", "method": {"name": "r²SCAN, with Bader's analysis of the density", "program": "our DFT code", "known_error": "In our tests on over 100 crystals, our DFT code's and VASP's mean charges of an element differed by 0.01 e in the median, and by about 0.3 e at most, in perchlorates, where our DFT code's match a calculation with all the electrons."}, "notes": ["Sites are numbered by element in the order of the structure's list, and are given only where an element's atoms differ by 0.05 e or more.", "A Bader charge is not an oxidation state: in a salt it's usually smaller, and in an alloy it also counts how the atoms share the space.", "Our own script averages the atoms' charges, and gives any maximum of the density on a bond between two like atoms of a non-metal or metalloid to those atoms.", "Electrons between the atoms, as in an electride, count as an atom's unless the density has a maximum there."], "values": {"mean_charges_e": {"Ca": 1.32, "Ag": -1.49, "Zn": -1.26}, "charges_of_unlike_sites_e": {"Zn1": -1.16, "Zn2": -1.3, "Zn3": -1.31}, "mean_basin_volumes_Å3": {"Ca": 16.8, "Ag": 38.2, "Zn": 35.2}}, "structure": {"cell": {"a": 4.251, "b": 4.417, "c": 11.246}, "sites": [["Ca", "1a", 0, 0, 0], ["Ca", "1b", 0, 0.5, 0.2879], ["Ca", "1c", 0.5, 0, 0.498], ["Ca", "1d", 0.5, 0.5, 0.7892], ["Ag", "1a", 0, 0, 0.7097], ["Zn", "1b", 0, 0.5, 0.5774], ["Zn", "1c", 0.5, 0, 0.2053], ["Zn", "1d", 0.5, 0.5, 0.0824]], "relaxed_in": "r²SCAN", "starting_structure": "a calculated one from the Alexandria database"}, "ground_state": {"method": "r²SCAN", "program": "our DFT code", "energy_above_hull_meV_per_atom": 7, "magnetic_order": "none"}, "run_times": {"this_property": ["Our DFT code, r²SCAN single point with Bader charges (8 atoms, 432 k-points): 42 s on 4 vCPUs (AMD EPYC)."]}}